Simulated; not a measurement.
{"formula": "Sr2Rh3ZnSn4", "space_group": "P-4m2", "property": "plasma frequency and Fermi velocity", "method": {"name": "r²SCAN", "program": "The DFT code and BoltzTraP2 26.3.1", "known_error": "In our tests on 28 metals, its plasma frequencies missed the measured ones by 13% in the median and were mostly too high, most of all in the magnets Fe and FeSn, at 1.7 and 2.6 times the measured."}, "notes": ["BoltzTraP2 interpolated the bands from 594 irreducible k-points. The sums over the Fermi surface are at 300 K, without spin–orbit coupling. The plasma frequency is Drude's, unscreened. All electrons are taken to have one mean free path λ, which isn't calculated. Correlations that make electrons heavier are left out."], "structure": {"cell": {"a": 4.581, "c": 10.793}, "sites": [["Sr", "2g", 0, 0.5, 0.2465], ["Rh", "1a", 0, 0, 0], ["Rh", "2g", 0, 0.5, 0.6254], ["Zn", "1b", 0.5, 0.5, 0], ["Sn", "1c", 0.5, 0.5, 0.5], ["Sn", "1d", 0, 0, 0.5], ["Sn", "2g", 0, 0.5, 0.8695]], "relaxed_in": "r²SCAN", "starting_structure": "a calculated one from the Alexandria database"}, "values": {"plasma_frequency_eV": 4.24, "rms_fermi_velocity_1e5_m_per_s": 4.95, "resistivity_times_mean_free_path_1e-16_ohm_m2": 14.5, "lowest_plasma_frequency_eV": 2.96, "highest_plasma_frequency_eV": 4.76, "resistivity_times_mean_free_path_along_best_axis_1e-16_ohm_m2": 11.7, "resistivity_times_mean_free_path_along_worst_axis_1e-16_ohm_m2": 27.6}, "ground_state": {"method": "r²SCAN", "program": "dft", "energy_above_hull_meV_per_atom": 75, "magnetic_order": "none"}, "notes_on_the_results": {"notes": ["The plasma frequency is 4.76 eV in the ab plane and 2.96 along c, with a root mean square of 4.24. On their own k-mesh, these sums have 0.64 states per eV and atom at the Fermi level.", "The resistivity times λ is 11.7 × 10⁻¹⁶ Ω m² in the ab plane and 27.6 along c, with a harmonic mean of 14.5."]}, "run_times": {"this_property": ["r²SCAN single point with band energies (10 atoms, 196 k-points, bands at 40 k-points): 28 s on 4 vCPUs (AMD EPYC).", "r²SCAN single point with band energies, 6 runs (10 atoms, 196 k-points): from 15 s (bands at 105 k-points) to 43 s (bands at 320 k-points) on 16 vCPUs (AMD EPYC), summing to 3.1 min.", "BoltzTraP2, band interpolation and Boltzmann transport, 4 runs (10 atoms, 8 bands): from 5 s (40 irreducible k-points) to 9 s (594 irreducible k-points) on 4 vCPUs (AMD EPYC), summing to 26 s.", "Together these used 54 vCPU-minutes."]}}